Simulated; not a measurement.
{"formula": "Cu3VTe4", "space_group": "P-43m", "property": "Seebeck coefficient against doping and temperature", "of": {"carriers": "electrons"}, "method": {"name": "Boltzmann equation at a constant relaxation time, on HSE06's bands with spin–orbit coupling", "program": "The DFT code and BoltzTraP2 26.3.1", "known_error": "In our tests on 16 doped crystals with gaps under 1 eV in r²SCAN, it missed 66 measured coefficients by 20 μV/K in the median, and nine in ten by under 70. Our tests had bands that were fitted to HSE06's levels at fewer k-points."}, "notes": ["Each mass is that of one parabolic band with as many electrons and the same conductivity or Seebeck coefficient. Those are of the electrons alone, and count the undoped crystal's own among them.", "While one sign of carrier conducts, the coefficient depends on how the relaxation time changes with energy, and not on its length. The second set of values has scattering in proportion to the density of states, which in doped crystals missed measurements by more, nearly always falling short, and sometimes had the wrong sign.", "Doping only moves the Fermi level in the static crystal's bands, which is crude at 10²¹ per cm³. Phonon drag and polarons are left out, and whether the crystal can be so doped or so heated isn't calculated.", "The remaining notes are on the crystal's structure and ground state.", "r²SCAN+rVV10 puts Cu's and Ag's filled d levels too high, so such a compound's gap is typically 0.6 to 1.1 eV too narrow, and can close."], "caution": "Some of these results are doubtful; see the notes after them.", "structure": {"cell": {"a": 5.846}, "sites": [["Cu", "3c", 0, 0.5, 0.5], ["V", "1b", 0.5, 0.5, 0.5], ["Te", "4e", 0.2467, 0.2467, 0.2467]], "relaxed_in": "r²SCAN+rVV10", "starting_structure": "a calculated one from the Materials Project"}, "values": {"net_doping_per_cm3": [1e+18, 1e+19, 1e+20, 1e+21], "seebeck_coefficient_microvolt_per_K": {"300 K": [-608, -410, -221, -91], "600 K": [-723, -525, -330, -157], "900 K": [-158, -574, -392, -205]}, "seebeck_coefficient_with_scattering_by_density_of_states_microvolt_per_K": {"300 K": [-554, -357, -168, 3], "600 K": [-642, -447, -251, -70], "900 K": [420, -427, -311, -126]}, "conductivity_over_relaxation_time_1e18_per_ohm_m_s": {"300 K": [0.025, 0.25, 2.5, 19], "600 K": [0.018, 0.18, 1.7, 14], "900 K": [0.026, 0.13, 1.3, 11]}, "undoped_seebeck_coefficient_microvolt_per_K": {"600 K": 458, "900 K": 369}, "undoped_seebeck_coefficient_with_scattering_by_density_of_states_microvolt_per_K": {"600 K": 797, "900 K": 547}, "undoped_conductivity_over_relaxation_time_1e18_per_ohm_m_s": {"600 K": 0.00067, "900 K": 0.032}, "undoped_carriers_of_each_sign_per_cm3": {"600 K": 9000000000000000.0, "900 K": 5e+17}, "fermi_level_above_the_conduction_band_bottom_eV": {"300 K": [-0.12, -0.06, 0.01, 0.12], "600 K": [-0.31, -0.19, -0.07, 0.08], "900 K": [-0.51, -0.35, -0.17, 0.02]}, "conductivity_mass_in_electron_masses": {"300 K": [1.1, 1.1, 1.1, 1.5], "600 K": [1.6, 1.6, 1.6, 2.0], "900 K": [2.2, 2.2, 2.2, 2.5]}, "seebeck_mass_in_electron_masses": {"300 K": [2.4, 2.4, 2.5, 3.2], "600 K": [3.0, 3.0, 3.0, 3.3], "900 K": [3.2, 3.2, 3.3, 3.3]}, "highest_power_factor_over_relaxation_time_1e10_W_per_m_K2_s": {"300 K": 16, "600 K": 35, "900 K": 47}, "doping_at_that_power_factor_per_cm3": {"300 K": 9e+20, "600 K": 9e+20, "900 K": 1e+21}, "seebeck_coefficient_at_that_power_factor_microvolt_per_K": {"300 K": -96, "600 K": -162, "900 K": -205}, "with_a_coefficient_of_at_least_100_microvolt_per_K": {"highest_power_factor_over_relaxation_time_1e10_W_per_m_K2_s": {"300 K": 16}, "doping_at_that_power_factor_per_cm3": {"300 K": 8e+20}, "seebeck_coefficient_at_that_power_factor_microvolt_per_K": {"300 K": -100}}, "gap_of_these_bands_eV": 0.99}, "ground_state": {"method": "r²SCAN+rVV10", "program": "dft", "energy_above_hull_meV_per_atom": 0, "magnetic_order": "none"}, "notes_on_the_results": {"notes": ["HSE06's levels were calculated at every k-point. A rough fit to them, from r²SCAN's bands, served only to choose the first of those k-points.", "The bands have a gap of 0.99 eV, against a gap of 0.65 eV in r²SCAN with spin–orbit coupling. HSE06 was made self-consistent on a thin k-mesh, which can widen a narrow gap by about 0.05 eV.", "Within 0.3 eV of their bottom, the conduction bands have minima at M (3 valleys), at a point near k = (0.5, 0.12, 0.07) (one valley, with one spin, 0.14 eV higher), at a point near k = (0.23, 0.22, 0.22) (8 valleys, with one spin, 0.15 eV higher), at a point near k = (0.33, 0.32, 0) (12 valleys, with one spin, 0.25 eV higher) and further off at other points. Here k is in the reciprocal axes of the conventional cell. Valleys with a barrier of under 15 meV between them count as one. Where the coupling parts the spins, a valley that is named for a point may lie beside it. Where two bands cross, the interpolation can make the crossing look like a valley.", "The sums count the calculated bands' states within 1.2 eV of the band edges, with BoltzTraP2's limit on the Fermi function's argument (fd._FD_XMAX) set to 60. For the second set, our script finds the mean squared velocity at each energy in bins of 0.005 meV, on up to eight randomly shifted k-meshes.", "BoltzTraP2 interpolated the bands from 78 k-points that symmetry leaves distinct, and misses further points near the edges by about 2 meV. As a check, the sums were repeated with those further points in the interpolation, with other random shifts. That changes the given tables of Seebeck coefficients and conductivities by 2% or less, with a coefficient's size taken as at least 86 μV/K and at most 500.", "The undoped crystal's own electrons and holes change the coefficient by 10 μV/K or more up to 10¹⁹ per cm³ at 900 K, and the second set's often at heavier doping and lower temperature too. Those values hang on the gap, and on giving electrons and holes the same relaxation time.", "The undoped values hang on the gap, and the coefficient above all on the assumption that electrons and holes have the same relaxation time. At 600 K they hold only for a perfect crystal, since a real one's defects can outnumber so few carriers. At 300 K so few carriers cross the gap that they aren't given.", "The highest power factor is sought among the dopings of 10¹⁷ to 10²¹ per cm³ that give the coefficient the carriers' own sign, and leave the Fermi level within 0.5 eV of the gap. At 900 K it is still rising at one of those limits. At 300 K its coefficient is under 100 μV/K in size, so the carriers' own conduction of heat would leave a poor thermoelectric."]}, "run_times": {"this_property": ["r²SCAN single point, 2 runs (8 atoms): 5 s (54 k-points) and 9 s (256 k-points) on 4 vCPUs (Intel Xeon).", "r²SCAN single point with band energies (8 atoms, 108 k-points, bands at 51 k-points): 8 s on 16 vCPUs (Intel Xeon).", "r²SCAN single point with band energies (8 atoms, 108 k-points, bands at 44 k-points): 7 s on 4 vCPUs (AMD EPYC 9R45).", "r²SCAN+SOC single point with band energies, 4 runs (8 atoms, 5×5×5 k-mesh): from 13 s (bands at 14 k-points) to 46 s (bands at 93 k-points) on 16 vCPUs (AMD EPYC), summing to 94 s.", "r²SCAN+SOC single point with band energies, 2 runs (8 atoms, 5×5×5 k-mesh): 27 s (bands at 4 k-points) and 30 s (bands at 11 k-points) on 4 vCPUs (AMD EPYC).", "Gaussian-process model of a hybrid's correction to the bands, 5 runs: 1 to 2 s each on 4 vCPUs (Intel Xeon), summing to 9 s.", "HSE06+SOC single point with band energies, 6 runs (8 atoms, 3×3×3 k-mesh, light settings): from 4.2 min (bands at 12 k-points) to 37 min (bands at 75 k-points) on 16 vCPUs, summing to 86 min.", "BoltzTraP2, band interpolation and Boltzmann transport, 2 runs (8 atoms, 16 bands): 20 s (110 irreducible k-points) and 22 s (78 irreducible k-points) on 4 vCPUs (AMD EPYC).", "BoltzTraP2, band interpolation and search for valleys (8 atoms, 16 bands, 78 irreducible k-points): 3 s on 4 vCPUs (AMD EPYC).", "Together these used 23 vCPU-hours."]}}